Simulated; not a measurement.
{"formula": "Rb3Sb2Br9", "space_group": "P-3m1", "property": "relaxed structure and ground state", "method": {"name": "AM05", "program": "VASP 6.6.1", "in_general": "The crystal is relaxed with density functional theory in VASP, a plane-wave PAW code, using AM05, a GGA functional, with spin. DFT starts from a learned potential's guess (PET-MAD or PET-OMat) where that lies near the starting structure, and from the starting structure too where the guess goes far. A few collinear magnetic orders are tried wherever a moment survives, and the relaxation keeps the starting symmetry unless such an order lowers it. All this is at 0 K, for perfectly ordered crystals, without zero-point energy, spin–orbit coupling, a Hubbard U or long-range dispersion forces. VASP gives the energies, forces and stresses, and our own optimiser moves the atoms and the cell, with the stress corrected for the finite cutoff."}, "structure": {"cell": {"a": 7.981, "c": 9.74}, "sites": [["Rb", "1a", 0, 0, 0], ["Rb", "2d", "1/3", "2/3", 0.337], ["Sb", "2d", "1/3", "2/3", 0.8153], ["Br", "3e", 0.5, 0, 0], ["Br", "6i", 0.1725, 0.8275, 0.6643]], "relaxed_in": "AM05", "starting_structure": "a calculated one from the Materials Project", "before_relaxation": {"space_group": "P-3m1", "cell": {"a": 7.853, "c": 9.705}, "sites": [["Rb", "1a", 0, 0, 0], ["Rb", "2d", "1/3", "2/3", 0.3326], ["Sb", "2d", "1/3", "2/3", 0.8093], ["Br", "3e", 0.5, 0, 0], ["Br", "6i", 0.1687, 0.8313, 0.6597]]}}, "values": {"volume_Å3_per_atom": 38.38, "density_g_per_cm3": 3.77, "formation_energy_eV_per_atom": -1.126, "band_gap_eV": 1.89, "least_direct_gap_eV": 1.89, "magnetic_order": "none"}, "notes_on_the_results": {"notes": ["Relaxed Rb₃Sb₂Br₉: space group P-3m1, 14 atoms in the primitive cell, 38.38 Å³ per atom, 3.77 g/cm³", "Neighbours: Rb1 has 12 Br (6 at 3.99 and 6 at 4.05 Å) [RbBr₁₂ cuboctahedron]. Rb2 has 12 Br (3 at 3.89, 6 at 3.99 and 3 at 4.01 Å) [RbBr₁₂ cuboctahedron]. Sb has 6 Br (3 at 2.67 and 3 at 2.92 Å) [SbBr₆ octahedron, angles 86 to 93°]. Br1 has 2 Sb at 2.92 Å (180° apart) and 4 Rb (2 at 3.99 and 2 at 4.01 Å). Br2 has 1 Sb at 2.67 Å and 4 Rb (1 at 3.89, 2 at 3.99 and 1 at 4.05 Å).", "Formation energy: −1.126 eV per atom, from bcc Rb (space group Im-3m), rhombohedral Sb (space group R-3m) and solid Br₂ (space group Cmce).", "Magnetism: no moments survive from a start with parallel spins.", "Band gap (AM05): 1.89 eV, direct, at Γ."]}, "run_times": {"this_calculation": ["VASP, AM05 single point (14 atoms, 18 k-points, spin-polarised, light settings): 83 s on 16 vCPUs (AMD EPYC).", "The learned potential PET-OMat, finite-difference Hessian to precondition DFT's relaxation, 2 runs (14 atoms): 9 to 11 s each on 4 vCPUs (AMD EPYC).", "VASP, AM05 relaxation, 2 runs (14 atoms): 3.0 min (18 k-points, 4 steps) and 6.8 min (36 k-points, 3 steps) on 16 vCPUs (Intel Xeon).", "VASP, AM05 single point with band energies (14 atoms, 18 k-points, bands at 95 k-points): 6.2 min on 16 vCPUs (Intel Xeon).", "Together these used 4.7 vCPU-hours."]}}